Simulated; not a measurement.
{"formula": "Mn3Co4As", "space_group": "I4/mmm", "property": "orbital make-up of the electronic states", "method": {"name": "r²SCAN, with Löwdin's projections of the states", "program": "our DFT code", "known_error": "In our tests on 61 crystals, our DFT code and VASP agreed within 0.05 eV on a centre and 1 point on a share nine times in ten, but another choice of orbitals often changes a share by 10 to 60% of itself, and typically moves a centre by 0.1 eV, or by 0.3 for an early metal's d and 0.7 for a metal's p."}, "notes": ["Our DFT code projects the states on free atoms' orbitals, made orthogonal by Löwdin's method, and our own script averages over energy, so counts and shares are approximate.", "A shell's centre is the mean energy of the middle 80% of its filled states, over all its element's atoms, and its marks are the means around their 10% and 90% points. Its count includes its share of the bonds, so a formally empty shell has one too.", "Energies are from the Fermi level, and states are counted down to −12 eV, or −17 for As 4s and As 4p. A shell may have gaps between its marks, so its centre is a mean and needn't be a level. Weight in a distant band can pull a mark far out, and the centre too.", "Densities of states are of both spins, and are converged to about 5%, except beside narrow peaks and in dips. Those at the Fermi level are averaged over about 0.1 eV, so beside a steep edge they take in its tail.", "The rest of the states lies in shells that aren't named, such as most elements' outer s, or in no orbital, as between the atoms. Most metals' empty p shells aren't projected on, so their neighbours' counts and shares take in part of that weight.", "The remaining notes are on the crystal's structure and ground state.", "r²SCAN puts the magnetic metals Cr, Fe and Co too low in energy beside many of their compounds, so one that has been made can seem unstable, most of all where that element is among its competing phases.", "r²SCAN can give a metal moments that are too large, or that the real one lacks, and can choose the wrong order.", "r²SCAN's large moments on Mn made several metals' volumes over 5% too large in our tests."], "structure": {"cell": {"a": 4.03, "c": 11.442}, "sites": [["Mn", "2a", 0, 0, 0], ["Mn", "4e", 0, 0, 0.2509], ["Co", "8g", 0, 0.5, 0.1235], ["As", "2b", 0, 0, 0.5]], "relaxed_in": "r²SCAN", "starting_structure": "a guess, made by putting other elements into another crystal's structure, and relaxing or resizing it with learned potentials"}, "values": {"filled_shells": {"Mn 3d": {"electrons_per_atom": 5.7, "centre_eV": -2.19, "lower_mark_eV": -4.2, "upper_mark_eV": -0.7}, "Co 3d": {"electrons_per_atom": 7.9, "centre_eV": -1.9, "lower_mark_eV": -4.0, "upper_mark_eV": -0.7}, "As 4s": {"electrons_per_atom": 1.6, "centre_eV": -12.64, "lower_mark_eV": -13.4, "upper_mark_eV": -6.4}, "As 4p": {"electrons_per_atom": 3.8, "centre_eV": -5.47, "lower_mark_eV": -7.3, "upper_mark_eV": -2.1}}, "states_at_the_fermi_level_per_eV_per_atom": 0.39, "mean_states_per_eV_per_atom_in_ranges_from_the_fermi_level": {"−1.5 to 0 eV": 1.88, "−0.3 to 0 eV": 0.62, "0 to 0.3 eV": 0.26, "0 to 1.5 eV": 0.25}, "shares_at_the_fermi_level_percent": {"Co 3d": 47, "Mn 3d": 38, "As 4p": 3, "As 4s": 1, "the rest": 10}, "states_at_the_fermi_level_per_eV_per_atom_of_its_element": {"Mn 3d": 0.39, "Co 3d": 0.37, "As 4s": 0.045, "As 4p": 0.1}}, "ground_state": {"method": "r²SCAN", "program": "our DFT code", "energy_above_hull_meV_per_atom": 33, "magnetic_order": "ferromagnetic"}, "notes_on_the_results": {"notes": ["Within 1.5 eV of the Fermi level the density of states, per eV and atom and averaged over about 0.1 eV, is highest (3.37) at −1.30 eV. It stays above half of that from −1.73 to −0.73 eV, which reaches beyond those 1.5 eV. Within 1.5 eV of the Fermi level it is lowest (0.19) at +1.10 eV."]}, "run_times": {"this_property": ["Our DFT code, r²SCAN single point with density of states (8 atoms, 9×9×9 k-mesh, 17×17×17 k-mesh for the density of states, spin-polarised): 51 s on 16 vCPUs (AMD EPYC)."]}}